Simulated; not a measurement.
{"layers_of": "Cp", "formula": "C5H5", "series": "Only the coverage changes.", "abbreviations": {"Cp": "cyclopentadienyl, C5H5"}, "face": "Ni(111)", "about": "Part of a network of reactions for the thermal atomic layer deposition of Ni on itself. The slab was cut from the crystal at rev-vdW-DF2's lattice (a = 3.497 Å), and is 6.1 Å thick, with its lowest 50% of atoms held. It's a magnet in rev-vdW-DF2, with up to 0.7 μB on an atom, and the learned potentials that proposed its structures take no spin. In rev-vdW-DF2's tests of this slab with Cl, CO and an adatom, a finer k-mesh than the energies' moved an energy of adsorption by up to 0.01 eV (0.8%), a wider cell (where the site was the same) by 0.007 eV (0.4%), and more held layers by 0.01 eV (0.6%), where the percentages are of those energies' mean size. r²SCAN+rVV10 makes the clean slab a stronger magnet than rev-vdW-DF2 does (0.81 μB an atom against 0.65), and can stand apart on it: counted from CH₄ and H₂, it puts a C atom 0.48 eV higher, against at most 0.13 on the pure metals without spin.", "method": "Plane-wave PAW DFT in our DFT code. rev-vdW-DF2 made the structures and vibrations, from starts that learned potentials proposed, and r²SCAN+rVV10, optB88-vdW and RPBE are single points on those structures. optB88-vdW is close kin to rev-vdW-DF2, so their agreement shows little. RPBE has no dispersion, so it binds large fragments too weakly, to the slab and to each other. A star marks what is adsorbed. Energies are electronic, with no zero-point energy unless they say so. PET-MAD ran with D3 dispersion. The slab is Ni64, with its lowest 32 atoms held, in a cell of 0.85 nm² by 25 Å, with a dipole correction. Its k-mesh is 2×2 shifted for structures and 3×3 shifted for energies, which are extrapolated from a Gaussian smearing of 0.2 eV. Each energy had a search for lower electronic states. rev-vdW-DF2's also tested for a magnet, and the other methods have spin only where it found one. Each layer is the lowest that was found with every copy whole and touching the slab, and with no atom of the slab over about 1.8 Å from its site. It has to repeat with the cell, so an order that doesn't fit is missed. Copies may not come within bonding distance, of about 1.25 single bonds, except by metal, Si or B atoms, or as bare P. Nothing here tests a layer against breaking up, or against a compound of the film. The cell holds only a few copies, and some counts can't pack evenly in it. So where the binding jumps, and by how much, depends on the cell as well as on the ligand. ", "known_errors": ["Against 9 binding energies of H, O and small molecules on Ru, Rh and Ir, derived from measurements, the mean absolute error was 0.33 eV (29% of the mean size) in rev-vdW-DF2, 0.49 (43%) in r²SCAN+rVV10, 0.33 (29%) in optB88-vdW and 0.29 (25%) in RPBE. In rev-vdW-DF2, all of them were too strong. RPBE's error is mostly that of NH₃ and two alkanes, which it binds too weakly or not at all. In rev-vdW-DF2, 7 differences between them of over 0.2 eV (0.61 on average) were 25% off, and 100% had the right sign. So rev-vdW-DF2 missed our pass mark (0.2 eV and 25%, with differences under 50% off and 85% right in sign). Trends between faces are barely tested. No measured case had a halogen, a precursor or a large ligand, or was on Mo or a compound.", "Against the 7 densest layers seen in vacuum on Ru and Rh, the mean absolute error was 0.10 of a layer (17% of the mean size) in rev-vdW-DF2, 0.14 (23%) in r²SCAN+rVV10, 0.10 (17%) in optB88-vdW and 0.08 (14%) in RPBE. Ours end where one more molecule binds by under 30 kT, partly at assumed temperatures, and Cl's and Br's were 56% and 31% too dense in rev-vdW-DF2, though slow sticking may limit the measured ones. Against 2 measured falls of binding with coverage on Ru, the mean absolute error was 0.18 eV (41% of the mean size) in rev-vdW-DF2, 0.15 (34%) in r²SCAN+rVV10, 0.18 (40%) in optB88-vdW and 0.07 (16%) in RPBE. So rev-vdW-DF2 met our pass mark (20% in the layers, and 0.2 eV and 50% in the falls). No measured case was of a large ligand, or on Mo or a compound.", "For 42 random fragments and faces, a search twice as long from another seed differed by 0.010 eV a copy on average over 216 counts (4% of their mean change with coverage), and 0.24 at worst, where no atom of the slab had moved by over 0.8 Å. Where one had, it was 0.037 eV a copy on average over 69 counts (11% of their mean change with coverage), and 0.23 at worst.", "In 54 random cases with no spin in the narrower cells, VASP's r²SCAN+rVV10 gave the changes in a copy's mean energy with coverage within 0.011 eV of this program's on average (2.4% of their mean size), and 0.05 eV at worst."], "search": "At each count the learned potential PET-MAD began 80 to 96 relaxations, of ordered and random arrangements and of changes to the lowest. Another learned potential also ranked the lowest, with short anneals. DFT relaxed up to 4 of each count, and a lower one may exist.", "reaction": "5 CH4(g) → (Cp)* + 7.5 H2(g)", "how_to_read": "A further copy's energy is the mean for those added since the row before. Structures have z from the clean slab's highest atom, and leave out H. Distances between copies leave out H.", "clean_face_in_rev-vdW-DF2": {"sides_Å": [[9.89, 0.0], [-4.95, 8.57]], "repeats_of_its_smallest_cell": 16, "work_function_eV": 5.33, "highest_atoms_Å": "Ni 1.24 0.71 -2.00; Ni 0.00 2.85 -2.00; Ni -1.23 5.00 -2.00; Ni -2.47 7.14 -2.00; Ni 3.71 0.71 -2.00; Ni 2.48 2.85 -2.00; Ni 1.24 4.99 -2.00; Ni 0.00 7.14 -2.00; Ni 6.18 0.71 -2.00; Ni 4.95 2.85 -2.00; Ni 3.71 4.99 -2.00; Ni 2.48 7.14 -2.00; Ni 8.66 0.71 -2.00; Ni 7.42 2.85 -2.00; Ni 6.18 4.99 -2.00; Ni 4.95 7.14 -2.00; Ni 0.00 0.00 0.00; Ni -1.23 2.14 0.00; Ni -2.47 4.28 0.00; Ni -3.71 6.42 0.00; Ni 2.47 0.00 0.00; Ni 1.24 2.14 0.00; Ni 0.00 4.28 0.00; Ni -1.23 6.42 0.00; Ni 4.95 0.00 0.00; Ni 3.71 2.14 0.00; Ni 2.47 4.28 0.00; Ni 1.24 6.42 0.00; Ni 7.42 0.00 0.00; Ni 6.18 2.14 0.00; Ni 4.95 4.28 0.00; Ni 3.71 6.42 0.00"}, "layers": [{"copies": 1, "per_nm²": 1.2, "each_further_copy_eV": {"rev-vdW-DF2": 4.16, "r²SCAN+rVV10": 4.83, "optB88-vdW": 4.25, "RPBE": 6.11, "range": "1.95 eV, 40% of their mean size (0.67 eV without RPBE)", "signs": "agree"}, "in_rev-vdW-DF2": {"copies_by_their_bonds": {"C to 1 Ni (×5)": 1}, "bonds_to_the_slab_Å": {"C–Ni": "2.00 to 2.11"}, "mean_bader_charge_e": -0.28, "work_function_eV": 4.31, "moment_of_the_cell_μB": {"clean": 41.45, "with_it": 40.31}, "largest_move_of_a_slab_atom_Å": 0.14, "structure_Å": "C 1.68 4.66 2.03; C 2.68 3.62 2.05; C 1.99 2.33 2.05; C 0.57 2.59 2.05; C 0.36 4.04 2.02"}}, {"copies": 2, "per_nm²": 2.4, "each_further_copy_eV": {"rev-vdW-DF2": 4.57, "r²SCAN+rVV10": 5.13, "optB88-vdW": 4.65, "RPBE": 6.76, "range": "2.19 eV, 41% of their mean size (0.56 eV without RPBE)", "signs": "agree"}, "mean_of_all_copies_eV": {"rev-vdW-DF2": 4.37, "r²SCAN+rVV10": 4.98, "optB88-vdW": 4.45, "RPBE": 6.44}, "in_rev-vdW-DF2": {"copies_by_their_bonds": {"C to 1 Ni (×5)": 2}, "bonds_to_the_slab_Å": {"C–Ni": "1.98 to 2.12"}, "to_the_nearest_other_copy_Å": "3.43", "mean_bader_charge_e": -0.39, "work_function_eV": 3.81, "moment_of_the_cell_μB": {"clean": 41.45, "with_it": 39.26}, "largest_move_of_a_slab_atom_Å": 0.15, "structure_Å": "C 3.21 1.69 2.05; C 3.66 3.06 2.02; C 2.49 3.95 2.01; C 1.31 3.08 2.01; C 1.74 1.70 2.05; C -3.62 5.47 2.02; C -3.18 6.84 2.05; C -1.71 6.83 2.05; C -1.28 5.46 2.02; C -2.45 4.59 2.01"}}, {"copies": 3, "per_nm²": 3.5, "each_further_copy_eV": {"rev-vdW-DF2": 5.01, "r²SCAN+rVV10": 5.5, "optB88-vdW": 5.11, "RPBE": 7.62, "range": "2.61 eV, 45% of their mean size (0.49 eV without RPBE)", "signs": "agree"}, "mean_of_all_copies_eV": {"rev-vdW-DF2": 4.58, "r²SCAN+rVV10": 5.15, "optB88-vdW": 4.67, "RPBE": 6.83}, "in_rev-vdW-DF2": {"copies_by_their_bonds": {"C to 1 Ni (×5)": 3}, "bonds_to_the_slab_Å": {"C–Ni": "1.96 to 2.08"}, "to_the_nearest_other_copy_Å": "3.36 to 3.37", "mean_bader_charge_e": -0.47, "work_function_eV": 3.58, "moment_of_the_cell_μB": {"clean": 41.45, "with_it": 36.62}, "largest_move_of_a_slab_atom_Å": 0.14, "structure_Å": "C -1.79 6.71 1.99; C -2.96 5.83 1.97; C -2.45 4.45 1.98; C -0.98 4.50 1.95; C -0.60 5.91 1.96; C 4.81 8.45 1.98; C 3.87 7.32 1.97; C 2.53 7.90 1.99; C 2.63 9.33 1.95; C 4.04 9.70 1.94; C 2.66 4.17 1.98; C 4.11 3.93 1.97; C 4.29 2.48 1.98; C 3.00 1.85 1.96; C 1.97 2.88 1.95"}}, {"copies": 4, "per_nm²": 4.7, "each_further_copy_eV": {"rev-vdW-DF2": 8.32, "r²SCAN+rVV10": 8.84, "optB88-vdW": 8.09, "RPBE": 9.81, "range": "1.72 eV, 20% of their mean size (0.75 eV without RPBE)", "signs": "agree"}, "mean_of_all_copies_eV": {"rev-vdW-DF2": 5.52, "r²SCAN+rVV10": 6.08, "optB88-vdW": 5.52, "RPBE": 7.57}, "in_rev-vdW-DF2": {"copies_by_their_bonds": {"C to 1 Ni": 1, "C to 1 Ni (×4); C to 2 Ni": 1, "C to 1 Ni; H to 1 Ni": 1, "C to 1 Ni (×5)": 1}, "bonds_to_the_slab_Å": {"C–Ni": "1.98 to 2.33", "H–Ni": "1.74"}, "to_the_nearest_other_copy_Å": "2.83 to 3.15", "mean_bader_charge_e": -0.36, "work_function_eV": 4.26, "moment_of_the_cell_μB": {"clean": 41.45, "with_it": 38.6}, "largest_move_of_a_slab_atom_Å": 0.18, "structure_Å": "C 3.92 7.17 2.62; C 4.88 8.22 2.30; C 5.79 8.28 3.41; C 5.42 7.31 4.33; C 4.28 6.61 3.84; C 1.72 2.60 1.98; C 2.13 4.02 1.99; C 3.57 4.08 1.91; C 4.07 2.72 1.95; C 2.95 1.82 1.94; C 5.77 0.08 2.55; C 6.81 0.96 1.97; C 7.66 1.28 3.14; C 7.20 0.62 4.24; C 6.03 -0.15 3.87; C -2.45 4.34 1.99; C -1.00 4.41 1.96; C -0.64 5.83 1.93; C -1.86 6.60 1.94; C -2.99 5.69 1.94"}}], "denser_layers": "The search stopped once further copies bound over 3.5 eV more weakly than a lone one on PET-MAD. Beyond 3 in the cell further copies bind over 3.5 eV more weakly than a lone one in rev-vdW-DF2, so those rows are forced packings. A real layer may saturate well before that.", "lower_structures": ["In rev-vdW-DF2, with 4 in the cell, a start in which a copy rose out of contact with the slab ended 1.65 eV a cell lower, so that layer is at best metastable."], "whether_the_methods_agree_on_further_copies": {"margin_eV": 0.05, "on_each_member's_sign": {"agree": 4, "disagree": 0}, "on_each_pair's_order": {"agree": 6, "disagree": 0}}, "run_times": ["a search for a fragment's layers with the learned potential PET-MAD (114 atoms): 1,481 s on 16 vCPUs (Intel Xeon).", "anneals by molecular dynamics, and relaxations with a learned potential, and not DFT, 4 runs (74 to 104 atoms): 105 to 108 s each on one shared H100.", "relaxations with a learned potential, and not DFT, 4 runs (74 to 104 atoms): 2 to 3 s each on one shared H100.", "rev-vdW-DF2 relaxation of a slab in our DFT code, 17 runs (64 to 104 atoms): 78 to 1,599 s each on 16 vCPUs (AMD EPYC, Intel Xeon).", "rev-vdW-DF2 single point on a slab in our DFT code, with a search for lower electronic states, 5 runs (64 to 94 atoms): 123 to 469 s each on 16 vCPUs (AMD EPYC, Intel Xeon).", "r²SCAN+rVV10 single point on a slab in our DFT code, with a search for lower electronic states, 4 runs (64 to 94 atoms): 463 to 1,618 s each on 16 vCPUs (AMD EPYC, Intel Xeon).", "optB88-vdW single point on a slab in our DFT code, with a search for lower electronic states, 4 runs (64 to 94 atoms): 177 to 532 s each on 16 vCPUs (AMD EPYC, Intel Xeon).", "RPBE single point on a slab in our DFT code, with a search for lower electronic states, 4 runs (64 to 94 atoms): 187 to 410 s each on 16 vCPUs (Intel Xeon).", "rev-vdW-DF2 single point on a slab in our DFT code, with a search for lower electronic states (104 atoms): 144 s on 32 vCPUs (Intel Xeon).", "r²SCAN+rVV10 single point on a slab in our DFT code, with a search for lower electronic states (104 atoms): 515 s on 32 vCPUs (Intel Xeon).", "optB88-vdW single point on a slab in our DFT code, with a search for lower electronic states (104 atoms): 156 s on 32 vCPUs (AMD EPYC).", "RPBE single point on a slab in our DFT code, with a search for lower electronic states (104 atoms): 123 s on 32 vCPUs (AMD EPYC)."]}